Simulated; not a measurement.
{"material": "Tb on Cd₂SeTe(110)", "family": "semiconductors under one contact", "design": {"semiconductor": "Cd2SeTe", "face": "(110)", "contact": "Tb"}, "name": "Tb on Cd₂SeTe(110)", "semiconductor": "Cd2SeTe", "semiconductor_face": "(110)", "contact": "Tb", "contact_structure": "hcp", "contact_space_group": "P6_3/mmc", "spin": "none, so any magnetic order is left out", "terminating_element": null, "segregated_element": null, "method": "Periodic cells of alternating semiconductor and contact, each with two interfaces and its own orientation of the contact, which takes the strain. The learned potential PET-MAD chose each cell's endings and arrangement. Our DFT code then relaxed all but the semiconductor's middle in r²SCAN (PAW, 480 eV). A barrier joins r²SCAN's Fermi level to the bulk's HSE06 band edges through the electrostatic potential in that middle, with spin–orbit coupling in the valence edge. It and the interface energy are means of the cell's two interfaces. The interface energy is against the bulk semiconductor and the strained contact, whose strain energy is the learned potential's, at the chemical potentials given, which are in the middle of any range that is left free, and against the pure element for any added atoms. That with no reservoir has each cell at the potentials that favour it least, of those that the two crystals allow with the difference between the two mixed elements held as given. A relaxation has settled once its forces are under 0.12 eV/Å and the next step promises under 0.03 eV, or once they are under 0.35 eV/Å and two steps have gained under 0.03 eV.", "check_against_measurements": {"summary": "The calculated electron barriers were compared with 84 published values, for cleanly laid metals and a few silicides on 16 semiconductors, and their difference between two semiconductors under one contact was 0.42 eV off (root mean square), or 0.38 eV without two partly finished cases. Diamond, SiC, GaN and ZnO were then set aside, as their barriers had been 0.6 to 1.2 eV off in separate checks of changing the contact, and on the other eleven it was 0.30 eV off, against 0.58 eV for predicting none, with barriers that were 0.16 eV too low on average, and nearly 0.4 eV on ZnS, ZnTe and CdTe. The difference between two contacts on one III–V crystal was worse than predicting none, and so was that between two nitrides or other such compounds on Si or Ge. On Ge, counting a later comparison, six of the seven contacts that were calculated under 0.35 eV measure 0.49 to 0.60. The ordered alloys, InAs, GaSb, AlSb, AlP, BP, BAs, BeTe, CdSe, the polar faces of CdS, compound contacts on any of these but Si and Ge, hole barriers, interface energies and the effect of changing the face are unchecked.", "properties": {"electron barrier": {"bar": "missed, with an error in a change of 0.42 eV, against a bar of 0.40 and 1.50 for predicting no change, once two partly finished cases are counted", "least_change_taken_as_resolved": "0.45 eV"}}, "failed": {"a barrier's change between two contacts on one III–V crystal": "an error in a change of 0.22 eV, against a bar of 0.40 and 0.17 for predicting no change", "a barrier's change between two nitrides or other such compounds on Si or Ge": "an error in a change of 0.36 eV, against a bar of 0.40 and 0.26 for predicting no change"}}, "known_limit": "Where our DFT code holds a lanthanide's 4f shell in the core, it uses pslibrary's PAW files with an added f projector. That projector was set by agreement with VASP, so a repeat in VASP isn't wholly independent.", "notes": ["the 4f electrons of Tb are held in the core, as for a trivalent atom", "every interface is clean and at 0 K; the search lets the outer 3 to 4 Å of each crystal mix, which for a reactive metal can take up most or all of the contact, as that may be only 11 Å thick", "the search is short and can miss the lowest arrangement, and the barriers have no image lowering or band bending", "the k-mesh is shifted to leave out the zone's centre, so states at a band's very edge aren't sampled; a negative barrier means that the Fermi level lies in the band, and its size is rough", "VASP supplied the band edges' small steps from the k-mesh to the true extrema, and the spin–orbit shift", "the learned potential was given Y in place of Tb", "the two mixed elements' chemical potentials differ as the energies of formation of CdSe and CdTe do, or as nearly as the contact allows", "Cd₂SeTe is an ordered crystal, which stands for the alloy with equal parts", "a parent compound's calculated gap is 0.2 to 0.4 eV too narrow, so this crystal's is probably narrower than the real alloy's"], "caution": "Some of these results are doubtful; see the notes after them.", "electron_barrier_eV": -0.42, "hole_barrier_eV": 1.51, "hse06_band_gap_eV": 1.1, "interface_energy_J_per_m2": -2.29, "interface_energy_with_no_reservoir_J_per_m2": -2.07, "values_are": "means over the cells", "cells_without_a_result": 0, "barrier_standard_error_eV": 0.14, "barrier_standard_error_is": "from the difference between a cell's two interfaces", "chemical_potentials_against_the_elements_eV": {"Cd": -0.55, "Se": -0.95, "Te": -0.55, "Tb": 0.0}, "cells": [{"contact_face": "(10-10)", "contact_strains_percent": [6.3, -2.3], "area_angstrom2": 85.4, "formula": "Cd33Se22Tb32Te15", "electron_barrier_eV": -0.4, "hole_barrier_eV": 1.49, "interface_energy_J_per_m2": -2.43, "rough_electron_barriers_at_the_semiconductors_upper_and_lower_faces_from_the_field_in_its_middle_eV": [-0.46, -0.33], "k_mesh": [4, 2, 1], "largest_force_eV_per_angstrom": 0.098, "relaxation_settled": true, "thickest_mixed_layer_angstrom": 2.1, "contact_atoms": 32, "contact_atoms_over_3.6_angstrom_from_the_semiconductors": 8, "structure_from_the_learned_potential": {"lattice_angstrom": [[4.501, 6.324, 0.0], [-9.002, 6.324, 0.0], [-3.774, 4.331, 36.506]], "species": ["Tb", "Tb", "Tb", "Tb", "Tb", "Tb", "Tb", "Tb", "Se", "Cd", "Se", "Se", "Se", "Se", "Tb", "Tb", "Tb", "Tb", "Cd", "Cd", "Te", "Te", "Te", "Cd", "Cd", "Cd", "Se", "Cd", "Se", "Cd", "Se", "Cd", "Cd", "Te", "Cd", "Te", "Cd", "Te", "Se", "Cd", "Se", "Cd", "Se", "Cd", "Cd", "Te", "Cd", "Te", "Cd", "Te", "Se", "Cd", "Se", "Cd", "Se", "Cd", "Cd", "Te", "Cd", "Te", "Cd", "Te", "Se", "Cd", "Se", "Cd", "Se", "Cd", "Cd", "Te", "Cd", "Cd", "Te", "Te", "Cd", "Cd", "Tb", "Tb", "Tb", "Tb", "Cd", "Se", "Se", "Se", "Se", "Se", "Tb", "Tb", "Tb", "Tb", "Tb", "Tb", "Tb", "Tb", "Tb", "Tb", "Tb", "Tb", "Tb", "Tb", "Tb", "Tb"], "cartesian_positions_angstrom": [[-5.606, 9.121, -15.835], [-7.805, 6.031, -15.74], [-3.351, 2.834, -15.554], [-1.118, 5.934, -15.497], [2.316, 5.88, -14.855], [-4.49, 6.017, -14.775], [-2.338, 9.185, -14.714], [0.054, 2.817, -14.571], [-4.485, 10.755, -13.407], [-6.584, 7.676, -13.163], [-2.111, 1.723, -13.081], [-2.507, 6.934, -13.019], [-4.777, 3.813, -13.015], [0.468, 5.046, -12.818], [-2.182, 4.322, -11.853], [-0.193, 7.659, -11.643], [-6.806, 5.064, -11.525], [2.961, 5.795, -11.298], [-4.844, 7.574, -10.8], [0.756, 1.523, -10.781], [-2.378, 8.913, -9.706], [2.316, 3.492, -9.517], [-2.381, 2.006, -9.56], [-4.178, 5.17, -9.353], [-0.679, 5.522, -9.24], [-3.985, 11.814, -8.904], [-4.466, 4.672, -6.714], [-2.124, 9.429, -6.837], [-4.395, 10.887, -6.495], [2.172, 3.393, -6.652], [-0.148, 4.728, -6.689], [-2.294, 3.115, -6.81], [-4.501, 6.213, -4.5], [-2.25, 7.905, -4.5], [-4.501, 12.537, -4.5], [-6.751, 7.905, -4.5], [0.0, 6.213, -4.5], [2.25, 7.905, -4.5], [-4.501, 4.744, -2.25], [-2.25, 9.598, -2.25], [-4.501, 11.068, -2.25], [2.25, 3.273, -2.25], [0.0, 4.744, -2.25], [-2.25, 3.273, -2.25], [-4.501, 6.213, 0.0], [-2.25, 7.905, 0.0], [-4.501, 12.537, 0.0], [-6.751, 7.905, 0.0], [0.0, 6.213, 0.0], [2.25, 7.905, 0.0], [-4.501, 4.744, 2.25], [-2.25, 9.598, 2.25], [-4.501, 11.068, 2.25], [2.25, 3.273, 2.25], [0.0, 4.744, 2.25], [-2.25, 3.273, 2.25], [-4.501, 6.213, 4.5], [-2.25, 7.905, 4.5], [-4.501, 12.537, 4.5], [-6.751, 7.905, 4.5], [0.0, 6.213, 4.5], [2.25, 7.905, 4.5], [-4.48, 4.606, 6.672], [-2.239, 9.449, 6.822], [-4.414, 11.0, 6.764], [2.237, 3.389, 6.678], [-0.139, 4.707, 6.582], [-2.29, 3.084, 6.861], [0.29, 6.269, 8.639], [-1.759, 1.326, 9.117], [-3.979, 11.936, 9.269], [-4.331, 5.167, 9.264], [-1.775, 8.08, 9.388], [1.52, 3.499, 9.562], [-6.354, 7.127, 10.735], [-4.802, 9.529, 10.963], [-1.715, 10.389, 11.538], [1.774, 5.68, 11.781], [-0.519, 2.516, 11.718], [-3.272, 6.783, 11.708], [-4.147, 12.179, 12.175], [-0.984, 5.222, 12.56], [1.428, 8.268, 12.807], [1.898, 3.17, 13.073], [-4.826, 5.452, 13.637], [-2.529, 8.677, 13.656], [-7.054, 7.091, 14.47], [-4.81, 10.259, 14.49], [-2.615, 4.008, 14.643], [-0.378, 7.144, 14.646], [3.015, 7.138, 15.336], [0.742, 3.999, 15.542], [-3.772, 7.137, 15.751], [-1.505, 10.299, 15.784], [-1.488, 5.563, 17.679], [-6.026, 8.725, 17.694], [0.786, 8.715, 17.708], [-3.756, 11.9, 17.696], [-4.867, 5.598, 18.766], [-0.363, 2.395, 18.661], [-2.686, 8.699, 18.761], [1.907, 5.546, 18.651]]}, "structure_relaxed_in_r2scan": {"lattice_angstrom": [[4.501, 6.324, 0.0], [-9.002, 6.324, 0.0], [-3.78, 4.343, 36.452]], "species": ["Tb", "Tb", "Tb", "Tb", "Tb", "Tb", "Tb", "Tb", "Se", "Cd", "Se", "Se", "Se", "Se", "Tb", "Tb", "Tb", "Tb", "Cd", "Cd", "Te", "Te", "Te", "Cd", "Cd", "Cd", "Se", "Cd", "Se", "Cd", "Se", "Cd", "Cd", "Te", "Cd", "Te", "Cd", "Te", "Se", "Cd", "Se", "Cd", "Se", "Cd", "Cd", "Te", "Cd", "Te", "Cd", "Te", "Se", "Cd", "Se", "Cd", "Se", "Cd", "Cd", "Te", "Cd", "Te", "Cd", "Te", "Se", "Cd", "Se", "Cd", "Se", "Cd", "Cd", "Te", "Cd", "Cd", "Te", "Te", "Cd", "Cd", "Tb", "Tb", "Tb", "Tb", "Cd", "Se", "Se", "Se", "Se", "Se", "Tb", "Tb", "Tb", "Tb", "Tb", "Tb", "Tb", "Tb", "Tb", "Tb", "Tb", "Tb", "Tb", "Tb", "Tb", "Tb"], "cartesian_positions_angstrom": [[-5.626, 9.096, -15.815], [-7.782, 6.079, -15.687], [-3.33, 2.846, -15.556], [-1.144, 5.926, -15.507], [2.269, 5.891, -14.895], [-4.46, 5.989, -14.824], [-2.325, 9.177, -14.775], [0.026, 2.837, -14.629], [-4.475, 10.787, -13.432], [-6.557, 7.697, -13.178], [-2.085, 1.703, -13.066], [-2.558, 6.944, -12.991], [-4.77, 3.814, -13.02], [0.493, 5.012, -12.783], [-2.189, 4.328, -11.876], [-0.191, 7.645, -11.741], [-6.816, 5.048, -11.552], [2.99, 5.821, -11.297], [-4.863, 7.545, -10.814], [0.81, 1.484, -10.769], [-2.366, 8.885, -9.678], [2.288, 3.519, -9.499], [-2.413, 2.004, -9.533], [-4.141, 5.151, -9.368], [-0.684, 5.513, -9.254], [-4.0, 11.756, -8.894], [-4.468, 4.694, -6.7], [-2.118, 9.455, -6.845], [-4.405, 10.868, -6.458], [2.161, 3.412, -6.654], [-0.154, 4.732, -6.663], [-2.3, 3.119, -6.834], [-4.501, 6.213, -4.5], [-2.25, 7.905, -4.5], [-4.501, 12.537, -4.5], [-6.751, 7.905, -4.5], [0.0, 6.213, -4.5], [2.25, 7.905, -4.5], [-4.501, 4.744, -2.25], [-2.25, 9.598, -2.25], [-4.501, 11.068, -2.25], [2.25, 3.273, -2.25], [0.0, 4.744, -2.25], [-2.25, 3.273, -2.25], [-4.501, 6.213, 0.0], [-2.25, 7.905, 0.0], [-4.501, 12.537, 0.0], [-6.751, 7.905, 0.0], [0.0, 6.213, 0.0], [2.25, 7.905, 0.0], [-4.501, 4.744, 2.25], [-2.25, 9.598, 2.25], [-4.501, 11.068, 2.25], [2.25, 3.273, 2.25], [0.0, 4.744, 2.25], [-2.25, 3.273, 2.25], [-4.501, 6.213, 4.5], [-2.25, 7.905, 4.5], [-4.501, 12.537, 4.5], [-6.751, 7.905, 4.5], [0.0, 6.213, 4.5], [2.25, 7.905, 4.5], [-4.473, 4.62, 6.666], [-2.235, 9.481, 6.813], [-4.424, 10.993, 6.706], [2.232, 3.39, 6.699], [-0.132, 4.71, 6.593], [-2.289, 3.089, 6.892], [0.306, 6.282, 8.665], [-1.714, 1.293, 9.084], [-3.857, 11.923, 9.248], [-4.404, 5.272, 9.247], [-1.804, 8.078, 9.326], [1.6, 3.436, 9.558], [-6.378, 7.139, 10.779], [-4.767, 9.55, 10.96], [-1.711, 10.415, 11.592], [1.722, 5.706, 11.768], [-0.548, 2.548, 11.732], [-3.215, 6.746, 11.741], [-4.182, 12.216, 12.25], [-0.956, 5.201, 12.649], [1.367, 8.314, 12.75], [1.915, 3.192, 13.018], [-4.792, 5.453, 13.642], [-2.534, 8.652, 13.648], [-7.044, 7.135, 14.456], [-4.853, 10.252, 14.501], [-2.629, 3.954, 14.737], [-0.337, 7.18, 14.716], [3.036, 7.136, 15.367], [0.711, 4.013, 15.484], [-3.757, 7.129, 15.759], [-1.539, 10.318, 15.782], [-1.466, 5.556, 17.734], [-6.028, 8.724, 17.651], [0.755, 8.741, 17.8], [-3.774, 11.926, 17.774], [-4.867, 5.614, 18.721], [-0.374, 2.406, 18.563], [-2.724, 8.713, 18.708], [1.903, 5.551, 18.557]]}}, {"contact_face": "(10-11)", "contact_strains_percent": [-1.4, -2.1], "area_angstrom2": 113.9, "formula": "Cd46Se28Tb48Te24", "electron_barrier_eV": -0.44, "hole_barrier_eV": 1.54, "interface_energy_J_per_m2": -2.15, "rough_electron_barriers_at_the_semiconductors_upper_and_lower_faces_from_the_field_in_its_middle_eV": [-0.71, -0.17], "k_mesh": [4, 4, 1], "largest_force_eV_per_angstrom": 0.098, "relaxation_settled": true, "thickest_mixed_layer_angstrom": 6.1, "contact_atoms": 48, "contact_atoms_over_3.6_angstrom_from_the_semiconductors": 10, "structure_from_the_learned_potential": {"lattice_angstrom": [[9.002, 6.324, 0.0], [-9.002, 6.324, 0.0], [-2.514, -2.738, 39.928]], "species": ["Tb", "Tb", "Tb", "Tb", "Tb", "Tb", "Tb", "Tb", "Tb", "Tb", "Te", "Se", "Tb", "Tb", "Cd", "Se", "Tb", "Tb", "Tb", "Se", "Te", "Tb", "Tb", "Tb", "Te", "Se", "Te", "Cd", "Cd", "Tb", "Tb", "Cd", "Cd", "Se", "Se", "Cd", "Cd", "Te", "Te", "Te", "Cd", "Te", "Cd", "Cd", "Se", "Cd", "Se", "Cd", "Se", "Cd", "Se", "Cd", "Cd", "Te", "Cd", "Te", "Cd", "Te", "Cd", "Te", "Se", "Cd", "Se", "Cd", "Se", "Cd", "Se", "Cd", "Cd", "Te", "Cd", "Te", "Cd", "Te", "Cd", "Te", "Se", "Cd", "Se", "Cd", "Se", "Cd", "Se", "Cd", "Cd", "Te", "Cd", "Te", "Cd", "Te", "Cd", "Te", "Se", "Cd", "Se", "Cd", "Se", "Cd", "Se", "Cd", "Cd", "Tb", "Cd", "Te", "Cd", "Te", "Te", "Te", "Se", "Tb", "Se", "Cd", "Se", "Tb", "Tb", "Tb", "Se", "Se", "Se", "Cd", "Cd", "Tb", "Tb", "Tb", "Tb", "Cd", "Cd", "Tb", "Tb", "Tb", "Tb", "Tb", "Tb", "Tb", "Tb", "Tb", "Tb", "Tb", "Tb", "Tb", "Tb", "Tb", "Tb", "Tb", "Tb", "Tb"], "cartesian_positions_angstrom": [[-1.269, 2.198, -18.67], [-2.34, 7.776, -18.126], [4.058, 8.609, -19.043], [-6.31, 8.272, -18.12], [0.996, 8.229, -18.129], [-3.245, 4.435, -16.961], [3.584, 5.174, -17.53], [-0.004, 4.948, -17.011], [2.463, 11.196, -16.84], [-1.638, 11.072, -17.227], [0.362, 0.673, -16.552], [5.63, 7.212, -17.068], [-3.887, 8.661, -15.497], [3.49, 8.385, -15.421], [1.805, 6.002, -15.025], [-2.06, 6.416, -15.24], [-0.297, 8.639, -14.814], [-1.874, 1.892, -14.84], [1.8, 2.698, -14.651], [-2.218, 10.89, -14.321], [1.895, 10.573, -13.809], [4.128, 5.048, -13.279], [-4.113, 4.932, -13.581], [-0.41, 5.041, -13.126], [-4.887, 7.918, -12.811], [-0.111, 1.802, -12.652], [4.909, 8.072, -12.732], [1.665, 7.36, -12.375], [-1.196, 8.092, -11.728], [-7.179, 6.43, -11.538], [7.023, 6.222, -11.45], [1.876, 4.148, -11.137], [-2.428, 4.278, -10.93], [4.909, 4.584, -10.682], [0.018, 10.942, -10.545], [3.548, 10.115, -10.609], [-0.115, 5.605, -9.536], [2.182, 7.954, -9.305], [2.29, 1.771, -9.073], [-2.253, 1.791, -9.048], [-4.529, 6.097, -9.109], [-2.192, 7.664, -9.078], [4.433, 6.388, -8.744], [0.029, 0.118, -8.49], [-4.543, 4.734, -6.763], [2.25, 9.501, -6.825], [-0.018, 10.966, -6.629], [-2.261, 9.454, -6.863], [0.027, 4.828, -6.844], [-2.212, 3.415, -6.607], [4.54, 4.714, -6.701], [2.222, 3.384, -6.615], [-4.501, 6.213, -4.5], [2.25, 7.905, -4.5], [0.0, 12.537, -4.5], [-2.25, 7.905, -4.5], [0.0, 6.213, -4.5], [6.751, 7.905, -4.5], [4.501, 6.213, -4.5], [-6.751, 7.905, -4.5], [-4.501, 4.744, -2.25], [2.25, 9.598, -2.25], [0.0, 11.068, -2.25], [-2.25, 9.598, -2.25], [0.0, 4.744, -2.25], [-2.25, 3.273, -2.25], [4.501, 4.744, -2.25], [2.25, 3.273, -2.25], [-4.501, 6.213, 0.0], [2.25, 7.905, 0.0], [0.0, 12.537, 0.0], [-2.25, 7.905, 0.0], [0.0, 6.213, 0.0], [6.751, 7.905, 0.0], [4.501, 6.213, 0.0], [-6.751, 7.905, 0.0], [-4.501, 4.744, 2.25], [2.25, 9.598, 2.25], [0.0, 11.068, 2.25], [-2.25, 9.598, 2.25], [0.0, 4.744, 2.25], [-2.25, 3.273, 2.25], [4.501, 4.744, 2.25], [2.25, 3.273, 2.25], [-4.501, 6.213, 4.5], [2.25, 7.905, 4.5], [0.0, 12.537, 4.5], [-2.25, 7.905, 4.5], [0.0, 6.213, 4.5], [6.751, 7.905, 4.5], [4.501, 6.213, 4.5], [-6.751, 7.905, 4.5], [-4.477, 4.749, 6.749], [2.395, 9.443, 6.781], [0.038, 10.887, 6.645], [-2.396, 9.633, 6.655], [0.005, 4.761, 6.783], [-2.22, 3.262, 6.753], [4.474, 4.826, 6.813], [2.289, 3.337, 6.69], [-4.467, 6.464, 8.716], [0.088, -0.158, 8.853], [0.036, 6.368, 8.891], [2.407, 7.898, 9.103], [4.316, 5.57, 9.511], [-2.3, 1.575, 9.148], [-2.237, 8.187, 9.151], [2.21, 1.872, 9.298], [-4.624, 4.975, 11.069], [4.495, 8.53, 11.219], [-0.759, 4.804, 11.008], [4.534, 3.281, 11.113], [0.221, 11.913, 11.474], [-0.53, 2.115, 11.836], [-2.609, 6.824, 11.878], [-6.328, 6.821, 12.328], [2.517, 7.392, 12.688], [6.278, 7.167, 13.062], [-0.605, 8.324, 13.212], [-4.172, 8.772, 13.801], [1.756, 2.972, 13.854], [-1.189, 11.026, 13.787], [0.348, 5.63, 13.405], [4.09, 5.316, 13.507], [1.718, 8.304, 15.226], [-4.013, 5.406, 14.532], [-7.112, 5.282, 15.01], [-3.338, 1.444, 15.816], [0.155, 1.37, 15.996], [-1.949, 7.695, 15.636], [-5.45, 7.716, 16.32], [0.058, 10.559, 17.251], [5.618, 4.326, 16.788], [-5.305, 4.193, 17.208], [-1.701, 4.406, 16.41], [1.978, 4.58, 16.451], [3.587, 6.878, 18.311], [0.092, 3.295, 19.138], [5.668, 9.335, 19.624], [-5.388, 9.6, 19.447], [-1.78, 9.484, 20.075], [1.86, 9.386, 20.057], [0.056, 6.968, 18.13], [7.404, 6.594, 18.881], [-6.967, 6.623, 19.219], [-3.33, 6.547, 18.933]]}, "structure_relaxed_in_r2scan": {"lattice_angstrom": [[9.002, 6.324, 0.0], [-9.002, 6.324, 0.0], [-2.464, -2.879, 39.762]], "species": ["Tb", "Tb", "Tb", "Tb", "Tb", "Tb", "Tb", "Tb", "Tb", "Tb", "Te", "Se", "Tb", "Tb", "Cd", "Se", "Tb", "Tb", "Tb", "Se", "Te", "Tb", "Tb", "Tb", "Te", "Se", "Te", "Cd", "Cd", "Tb", "Tb", "Cd", "Cd", "Se", "Se", "Cd", "Cd", "Te", "Te", "Te", "Cd", "Te", "Cd", "Cd", "Se", "Cd", "Se", "Cd", "Se", "Cd", "Se", "Cd", "Cd", "Te", "Cd", "Te", "Cd", "Te", "Cd", "Te", "Se", "Cd", "Se", "Cd", "Se", "Cd", "Se", "Cd", "Cd", "Te", "Cd", "Te", "Cd", "Te", "Cd", "Te", "Se", "Cd", "Se", "Cd", "Se", "Cd", "Se", "Cd", "Cd", "Te", "Cd", "Te", "Cd", "Te", "Cd", "Te", "Se", "Cd", "Se", "Cd", "Se", "Cd", "Se", "Cd", "Cd", "Tb", "Cd", "Te", "Cd", "Te", "Te", "Te", "Se", "Tb", "Se", "Cd", "Se", "Tb", "Tb", "Tb", "Se", "Se", "Se", "Cd", "Cd", "Tb", "Tb", "Tb", "Tb", "Cd", "Cd", "Tb", "Tb", "Tb", "Tb", "Tb", "Tb", "Tb", "Tb", "Tb", "Tb", "Tb", "Tb", "Tb", "Tb", "Tb", "Tb", "Tb", "Tb", "Tb"], "cartesian_positions_angstrom": [[-1.264, 2.15, -18.755], [-2.31, 7.757, -18.103], [4.089, 8.616, -19.037], [-6.213, 8.187, -18.093], [0.98, 8.304, -18.212], [-3.192, 4.436, -16.946], [3.475, 5.15, -17.56], [-0.024, 4.937, -17.067], [2.564, 11.228, -16.768], [-1.674, 11.072, -17.21], [0.371, 0.648, -16.591], [5.586, 7.128, -17.075], [-3.86, 8.635, -15.54], [3.451, 8.341, -15.456], [1.8, 5.929, -15.025], [-2.034, 6.382, -15.167], [-0.262, 8.6, -14.825], [-1.89, 1.862, -14.918], [1.827, 2.664, -14.722], [-2.185, 10.947, -14.258], [1.906, 10.504, -13.729], [4.116, 4.995, -13.268], [-4.141, 4.946, -13.583], [-0.368, 4.996, -13.058], [-4.86, 7.916, -12.81], [-0.134, 1.848, -12.686], [4.875, 8.055, -12.761], [1.679, 7.254, -12.361], [-1.139, 8.193, -11.682], [-7.174, 6.494, -11.583], [7.024, 6.186, -11.548], [1.933, 4.128, -11.177], [-2.462, 4.195, -10.941], [4.952, 4.536, -10.644], [0.049, 10.948, -10.546], [3.48, 10.14, -10.584], [-0.123, 5.506, -9.593], [2.172, 7.954, -9.245], [2.233, 1.806, -9.049], [-2.275, 1.774, -9.048], [-4.607, 6.123, -9.144], [-2.2, 7.596, -9.056], [4.428, 6.371, -8.792], [0.001, 0.092, -8.521], [-4.539, 4.755, -6.738], [2.27, 9.522, -6.844], [-0.027, 10.961, -6.605], [-2.273, 9.441, -6.914], [0.019, 4.837, -6.808], [-2.221, 3.426, -6.634], [4.545, 4.723, -6.687], [2.222, 3.413, -6.625], [-4.501, 6.213, -4.5], [2.25, 7.905, -4.5], [0.0, 12.537, -4.5], [-2.25, 7.905, -4.5], [0.0, 6.213, -4.5], [6.751, 7.905, -4.5], [4.501, 6.213, -4.5], [-6.751, 7.905, -4.5], [-4.501, 4.744, -2.25], [2.25, 9.598, -2.25], [0.0, 11.068, -2.25], [-2.25, 9.598, -2.25], [0.0, 4.744, -2.25], [-2.25, 3.273, -2.25], [4.501, 4.744, -2.25], [2.25, 3.273, -2.25], [-4.501, 6.213, 0.0], [2.25, 7.905, 0.0], [0.0, 12.537, 0.0], [-2.25, 7.905, 0.0], [0.0, 6.213, 0.0], [6.751, 7.905, 0.0], [4.501, 6.213, 0.0], [-6.751, 7.905, 0.0], [-4.501, 4.744, 2.25], [2.25, 9.598, 2.25], [0.0, 11.068, 2.25], [-2.25, 9.598, 2.25], [0.0, 4.744, 2.25], [-2.25, 3.273, 2.25], [4.501, 4.744, 2.25], [2.25, 3.273, 2.25], [-4.501, 6.213, 4.5], [2.25, 7.905, 4.5], [0.0, 12.537, 4.5], [-2.25, 7.905, 4.5], [0.0, 6.213, 4.5], [6.751, 7.905, 4.5], [4.501, 6.213, 4.5], [-6.751, 7.905, 4.5], [-4.486, 4.744, 6.717], [2.382, 9.442, 6.818], [0.036, 10.906, 6.629], [-2.368, 9.629, 6.687], [0.003, 4.757, 6.755], [-2.229, 3.266, 6.804], [4.474, 4.806, 6.748], [2.273, 3.319, 6.734], [-4.525, 6.388, 8.77], [0.013, -0.073, 8.835], [0.032, 6.36, 8.91], [2.358, 7.94, 9.137], [4.325, 5.651, 9.384], [-2.37, 1.643, 9.184], [-2.271, 8.112, 9.104], [2.222, 1.87, 9.301], [-4.626, 4.931, 11.087], [4.431, 8.453, 11.415], [-0.693, 4.822, 11.019], [4.518, 3.564, 11.191], [0.11, 11.904, 11.424], [-0.646, 2.135, 11.878], [-2.587, 6.794, 11.863], [-6.42, 6.744, 12.269], [2.484, 7.088, 12.68], [6.242, 7.17, 13.225], [-0.636, 8.33, 13.215], [-4.216, 8.81, 13.723], [1.728, 2.871, 13.843], [-1.223, 11.032, 13.839], [0.293, 5.601, 13.529], [4.055, 5.432, 14.286], [1.686, 8.401, 15.145], [-3.969, 5.502, 14.56], [-7.123, 5.325, 14.927], [-3.236, 1.601, 16.01], [0.144, 1.312, 16.075], [-1.965, 7.813, 15.722], [-5.44, 7.767, 16.295], [0.186, 10.6, 17.321], [5.864, 4.531, 17.09], [-5.374, 4.202, 17.24], [-1.723, 4.45, 16.467], [1.767, 4.429, 16.492], [3.488, 6.781, 18.034], [0.085, 3.288, 19.085], [5.6, 9.131, 19.507], [-5.315, 9.568, 19.347], [-1.693, 9.252, 20.08], [1.922, 9.231, 19.983], [0.092, 6.958, 18.038], [7.68, 6.664, 19.129], [-6.832, 6.685, 19.271], [-3.326, 6.455, 18.799]]}}], "notes_on_the_results": {"notes": ["in cells 1 and 2 the two interfaces together are rich in the semiconductor's anions, as the search could choose among a face's endings and add atoms; a real contact with fewer to draw on could have another barrier", "at electron barriers under 0.14 eV the Fermi level is inside r²SCAN's own conduction band, whose electrons may hold the barrier up", "in all of its cells the two crystals have mixed, so the interface isn't abrupt: the barrier there is that of the mixed layer found, and not of the contact's own crystal and face, and the interface energy includes the heat of that reaction, as far as this thin cell and short search let it go", "the search could add or remove atoms at the chemical potentials given, as if from a reservoir, and the interface energy includes what that gained; had the two crystals been their only source, with pure elements left over or the alloy's proportions shifted, the same cells would give −2.07 J/m², or less if those elements reacted in turn", "in cell 2 the thin contact has sheared, changed its structure or lost its order, as most atoms in its middle have left its crystal's sites, and the interface energy includes what that gained"]}, "run_times": ["structure search with the learned potential PET-MAD, 3 runs (102 to 147 atoms): 609 to 1,094 s each on 16 vCPUs (AMD EPYC).", "r²SCAN relaxation in our DFT code (102 atoms): 115 s on 16 vCPUs (AMD EPYC).", "r²SCAN single point in our DFT code (102 atoms): 707 s on 16 vCPUs (Intel Xeon).", "r²SCAN relaxation in our DFT code (146 atoms): 559 s on 60 vCPUs (Intel Xeon).", "r²SCAN single point in our DFT code (146 atoms): 455 s on 60 vCPUs (Intel Xeon)."]}